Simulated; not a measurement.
{"formula": "TlGaSe2", "space_group": "C2/c", "property": "relaxed structure and ground state", "method": {"name": "r²SCANh", "program": "dft", "in_general": "The crystal is relaxed with density functional theory in a plane-wave PAW code, using r²SCANh, a hybrid of r²SCAN with a tenth of exact exchange, with spin. DFT starts from a learned potential's guess (PET-MAD or PET-OMat) where that lies near the starting structure, and from the starting structure too where the guess goes far. A few collinear magnetic orders are tried wherever a moment survives, and the relaxation keeps the starting symmetry unless such an order lowers it. All this is at 0 K, for perfectly ordered crystals, without zero-point energy, spin–orbit coupling, a Hubbard U or long-range dispersion forces. Here r²SCAN relaxes each crystal first and searches its magnetic orders. r²SCANh then relaxes it again on a coarser k-mesh, and its energy is corrected to the usual mesh by the change that r²SCAN shows between the two. That leaves an error of about 2 meV per atom in an insulator, and up to 20 in a metal. Where both functionals give a crystal no moments and a gap of over 0.15 eV, and r²SCAN shows that the coarser mesh displaces its structure, that is corrected in the same way.", "caveats": ["Spin–orbit coupling, which is left out, may narrow this gap. In our tests on 202 insulators with thallium, pooled over methods from PBE and r²SCAN to hybrids and G₀W₀, it took 0.15 eV off the gap in the median, and up to 1.0."]}, "structure": {"cell": {"a": 10.86, "b": 10.81, "c": 15.826, "beta": 99.94}, "sites": [["Tl", "8f", 0.0522, 0.2041, 0.3922], ["Tl", "8f", 0.2289, 0.4273, 0.1187], ["Ga", "8f", 0.101, 0.1893, 0.6637], ["Ga", "8f", 0.1453, 0.4365, 0.8385], ["Se", "4e", 0, 0.4304, 0.25], ["Se", "4e", 0, 0.9491, 0.25], ["Se", "8f", 0.0494, 0.3078, 0.9324], ["Se", "8f", 0.2119, 0.0715, 0.5709], ["Se", "8f", 0.2416, 0.1877, 0.248]], "relaxed_in": "r²SCANh", "starting_structure": "a measured one from the Crystallography Open Database", "before_relaxation": {"space_group": "C2/c", "cell": {"a": 10.779, "b": 10.776, "c": 15.663, "beta": 99.99}, "sites": [["Tl", "8f", 0.0353, 0.1891, 0.386], ["Tl", "8f", 0.2156, 0.4377, 0.1136], ["Ga", "8f", 0.1, 0.191, 0.662], ["Ga", "8f", 0.145, 0.438, 0.839], ["Se", "4e", 0, 0.426, 0.25], ["Se", "4e", 0, 0.946, 0.25], ["Se", "8f", 0.048, 0.312, 0.938], ["Se", "8f", 0.207, 0.062, 0.571], ["Se", "8f", 0.238, 0.19, 0.248]]}}, "values": {"volume_Å3_per_atom": 28.6, "density_g_per_cm3": 6.27, "formation_energy_eV_per_atom": -0.725, "band_gap_eV": 2.18, "least_direct_gap_eV": 2.28, "magnetic_order": "none"}, "measured": ["Measured at an unlisted temperature: a = 10.779 Å, b = 10.776 Å, c = 15.663 Å and β = 99.99° (Johnsen et al., Chemistry of Materials, 2011; COD 4000782). The relaxed volume is 2.1% larger. In the measured cell, the relaxed fractional coordinates put every atom within 0.25 Å of its measured place."], "notes_on_the_results": {"notes": ["Relaxed TlGaSe₂: space group C2/c, 32 atoms in the primitive cell, 28.60 Å³ per atom, 6.27 g/cm³", "Neighbours: Tl1 has 7 Se at 3.31 to 3.56 Å [1 more Se at 4.25 Å]. Tl2 has 7 Se at 3.29 to 3.69 Å [1 more Se at 4.14 Å]. Ga1 and Ga2 have 4 Se at 2.40 to 2.42 Å [GaSe₄ tetrahedron, angles 105 to 114°]. Se1, Se2 and Se5 have 2 Ga at 2.40 to 2.41 Å (103 to 106° apart) and 4 Tl at 3.29 to 3.56 Å. Se3 and Se4 have 2 Ga at 2.40 to 2.42 Å (104 to 107° apart) and 3 Tl at 3.35 to 3.69 Å. The shortest Ga–Ga distance is 3.78 Å, Tl–Ga 3.83 Å and Tl–Tl 3.84 Å.", "DFT ends in this structure both from the starting structure and from a learned potential's guess. Those two relaxations were in r²SCAN, from whose result r²SCANh went on.", "Formation energy: −0.725 eV per atom, from hcp Tl (space group P6_3/mmc), α-Ga (space group Cmce) and trigonal Se (space group P3_121).", "Magnetism: no moments.", "r²SCAN had relaxed the crystal to 28.62 Å³ per atom.", "Band gap (r²SCANh): 2.18 eV, indirect, from Γ to a point near k = (0, 0.25, 0). At their nearest, the two edges' k-points lie 0.15 Å⁻¹ apart. The least direct gap is 2.28 eV, at Γ. Spin–orbit coupling, which is left out, may narrow this gap. In our tests on 202 insulators with thallium, pooled over methods from PBE and r²SCAN to hybrids and G₀W₀, it took 0.15 eV off the gap in the median, and up to 1.0. On this structure r²SCAN's gap is 1.73 eV, and its least direct gap is 1.81 eV. Here k is in the reciprocal axes of the conventional cell."]}, "run_times": {"this_calculation": ["The learned potential PET-MAD, first guess at the structure, which DFT may not use (32 atoms): 17 s on 4 vCPUs (Intel Xeon).", "r²SCAN single point, 3 runs (32 atoms): from 16 s (48 k-points) to 24 s (16 k-points, spin-polarised) on 16 vCPUs (AMD EPYC), summing to 60 s.", "r²SCAN single point (32 atoms, 9 k-points): 13 s on 4 vCPUs (AMD EPYC).", "r²SCAN relaxation, 4 runs (32 atoms): from 18 s (9 k-points, 7 steps) to 1.9 min (16 k-points, 10 steps) on 16 vCPUs (AMD EPYC), summing to 3.5 min.", "r²SCANh relaxation (32 atoms, 9 k-points, 6 steps): 2.7 min on 32 vCPUs (Intel Xeon).", "r²SCAN single point with band energies, 4 runs (32 atoms, 16 k-points): from 12 s to 50 s (both of those: bands at 8 k-points) on 16 vCPUs, summing to 2.0 min.", "r²SCANh single point with band energies (32 atoms, 9 k-points, bands at 1 k-point): 45 s on 32 vCPUs (AMD EPYC).", "Together these used 3.6 vCPU-hours."]}}